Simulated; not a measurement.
{"formula": "Mg8Pt2Ge", "space_group": "Immm", "property": "electric field gradients and quadrupole couplings", "method": {"name": "r²SCAN", "program": "dft", "known_error": "These runs use's own PAW data, which differ from the ground state's."}, "notes": ["The gradients are for atoms at rest. Vzz is the tensor's principal value of largest size. A coupling is the size of eQVzz/h, for the isotope's tabulated quadrupole moment Q (Stone, IAEA, INDC(NDS)-0833, 2021). A site's number counts its element's sites in the structure's order.", "Spin–orbit coupling is left out, which can move the gradients at and beside Pt. In our tests it moved some heavy elements' by next to nothing, and Bi's in Bi₂Se₃ by over half.", "We haven't compared a gradient at Pt with measurement, so the known error doesn't cover it."], "caution": "Some of these results are doubtful; see the notes after them.", "structure": {"cell": {"a": 4.487, "b": 6.63, "c": 13.753}, "sites": [["Mg", "4g", 0, 0.2904, 0], ["Mg", "4i", 0, 0, 0.1704], ["Mg", "8l", 0, 0.2277, 0.3425], ["Pt", "4j", 0.5, 0, 0.3209], ["Ge", "2b", 0, 0.5, 0.5]], "relaxed_in": "r²SCAN", "starting_structure": "a calculated one from the Alexandria database"}, "values": {"sites": {"Mg1": {"Vzz_1e21_V_per_m2": -2.02, "asymmetry": 0.64, "isotope": "25Mg", "quadrupole_coupling_size_MHz": 9.73, "highest_NQR_line_MHz": 2.73}, "Mg2": {"Vzz_1e21_V_per_m2": -0.14, "asymmetry": 0.27, "isotope": "25Mg", "quadrupole_coupling_size_MHz": 0.678, "highest_NQR_line_MHz": 0.201}, "Mg3": {"Vzz_1e21_V_per_m2": 0.96, "asymmetry": 0.49, "isotope": "25Mg", "quadrupole_coupling_size_MHz": 4.63, "highest_NQR_line_MHz": 1.33}, "Pt": {"Vzz_1e21_V_per_m2": -7.94, "asymmetry": 0.3, "Vzz_axis": "along c"}, "Ge": {"Vzz_1e21_V_per_m2": -5.66, "asymmetry": 0.76, "isotope": "73Ge", "quadrupole_coupling_size_MHz": 26.8, "highest_NQR_line_MHz": 4.25}}}, "ground_state": {"method": "r²SCAN", "program": "dft", "energy_above_hull_meV_per_atom": 67, "magnetic_order": "none"}, "notes_on_the_results": {"notes": ["By Löwdin's projections in the DFT code, Pt's d orbitals hold 9.49 electrons, and dxy + dx²−y² − (dxz + dyz)/2 − dz² is 0.00, with z along the axis of Vzz. These counts move charge from anions to cations, so they compare only between sites with like neighbours, and to about 0.03 electron. A positive imbalance makes Vzz more positive, but uneven p orbitals, which aren't counted, often outweigh it.", "The gradient at Pt is what is left of large parts that cancel.", "At Mg1, Mg2, Mg3 and Ge, a coarser mesh of k-points may change the gradient by up to a quarter, or by 0.04 × 10²¹ V/m² where it is small.", "The remaining notes are on the crystal's structure and ground state.", "Another structure of this formula, one from Alexandria in space group C2/m, lies 13 meV per atom below the crystal."]}, "run_times": {"this_property": ["r²SCAN single point with electric field gradients (11 atoms, 960 k-points): 1.9 min on 4 vCPUs (Intel Xeon).", "r²SCAN single point with electric field gradients on a coarser k-mesh as a check (11 atoms, 432 k-points): 12 s on 4 vCPUs (AMD EPYC).", "r²SCAN single point (11 atoms, 432 k-points): 25 s on 4 vCPUs (AMD EPYC).", "Together these used 9.9 vCPU-minutes."]}}